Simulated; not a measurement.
{"formula": "C20H15NS", "space_group": "P2_1", "property": "spin–orbit splittings at the band edges", "method": {"name": "r²SCAN with spin–orbit coupling", "program": "dft", "known_error": "In our tests on 11 semiconductors with no atom heavier than tellurium, r²SCAN's split-off energies were typically 5% under the measured ones (in Carrier and Wei, arXiv:cond-mat/0403409), while its gaps are usually too narrow, and its spin splittings have had only one test against measurement (Sakano et al., arXiv:1205.3005)."}, "notes": ["The bands, and so the gap, were made self-consistent with spin–orbit coupling, with no atom moved.", "Coordinates of k are in the reciprocal axes of the conventional cell.", "The remaining notes are on the crystal's structure and ground state.", "In a crystal of molecules, the gap in r²SCAN+rVV10 was typically 35 to 45% narrower than by G₀W₀ in our tests."], "values": {"r²SCAN_gap_without_the_coupling_eV": 2.72, "r²SCAN_gap_with_the_coupling_eV": 2.72, "valence_top_at": "Γ", "conduction_bottom_at": "near k = (0.5, 0.33, 0)", "valence_spin_splitting_meV": 0, "valence_spin_splitting_coefficient_α_eV_Å": "under 0.05", "conduction_spin_splitting_meV": 0}, "structure": {"cell": {"a": 6.02, "b": 7.412, "c": 16.51, "beta": 98.57}, "sites": [["C", "2a", 0.0076, 0, 0.2662], ["C", "2a", 0.0188, 0.8868, 0.1943], ["C", "2a", 0.0328, 0.6808, 0.0527], ["C", "2a", 0.0855, 0.6909, 0.6372], ["C", "2a", 0.1091, 0.1013, 0.3955], ["C", "2a", 0.1507, 0.6285, 0.7185], ["C", "2a", 0.1589, 0.1807, 0.9094], ["C", "2a", 0.1438, 0.1923, 0.5403], ["C", "2a", 0.1667, 0.283, 0.8395], ["C", "2a", 0.2131, 0.882, 0.1571], ["C", "2a", 0.219, 0.7807, 0.0867], ["C", "2a", 0.2399, 0.1132, 0.4765], ["C", "2a", 0.2627, 0.203, 0.6188], ["C", "2a", 0.3402, 0.6991, 0.7736], ["C", "2a", 0.3214, 0.3474, 0.1812], ["C", "2a", 0.3985, 0.3216, 0.1081], ["C", "2a", 0.4214, 0.5575, 0.4273], ["C", "2a", 0.4603, 0.0469, 0.4939], ["C", "2a", 0.4806, 0.1353, 0.6356], ["C", "2a", 0.47, 0.2778, 0.2482], ["H", "2a", -0.0267, 0.2432, 0.5281], ["H", "2a", 0.0357, 0.6031, -0.0028], ["H", "2a", 0.1682, 0.7961, 0.6076], ["H", "2a", 0.1842, 0.263, 0.6671], ["H", "2a", 0.1629, 0.4125, 0.1861], ["H", "2a", 0.2896, 0.8969, 0.3434], ["H", "2a", 0.3026, 0.0995, 0.9344], ["H", "2a", 0.3172, 0.2826, 0.8107], ["H", "2a", 0.2525, 0.5028, 0.4149], ["H", "2a", 0.3563, 0.9636, 0.1823], ["H", "2a", 0.3699, 0.7819, 0.058], ["H", "2a", 0.3183, 0.3575, 0.0474], ["H", "2a", 0.4298, 0.6379, 0.3022], ["H", "2a", 0.4395, 0.2832, 0.3111], ["H", "2a", 0.4581, 0.4877, 0.554], ["N", "2a", 0.1639, 0.9886, 0.3354], ["S", "2a", 0.3481, 0.7119, 0.8787]], "relaxed_in": "r²SCAN+rVV10", "starting_structure": "a measured one from the Crystallography Open Database"}, "ground_state": {"method": "r²SCAN+rVV10", "program": "dft", "energy_above_hull_meV_per_atom": 179, "magnetic_order": "none"}, "notes_on_the_results": {"notes": ["Without the coupling, neither edge is a threefold level that lies clear of the other bands, so no split-off energy is given.", "Spins at the valence edge: the band's two branches lie within 1 meV of each other. Near Γ they have no splitting that is linear in k, or one with a coefficient under 0.05 eV Å.", "Spins at the conduction edge: the band's two branches lie within 1 meV of each other. The edge lies 0.141 Å⁻¹ from the zone-boundary point k = (0.5, 0.5, 0), where time reversal makes them meet, and 14 meV lower than the band there. That is more than the splitting, so the edge has been moved by something else, and no linear coefficient describes it.", "The remaining notes are on the crystal's structure and ground state.", "Its volume ends 7% smaller than in the measured structure from which it began. The calculation leaves out thermal and zero-point expansion."]}, "run_times": {"this_property": ["r²SCAN single point, 2 runs (74 atoms): 14 s (12 k-points) and 62 s (60 k-points) on 16 vCPUs (Intel Xeon).", "r²SCAN single point with band energies, 3 runs (74 atoms, 12 k-points): from 36 s (bands at 30 k-points) to 81 s (bands at 57 k-points) on 16 vCPUs (Intel Xeon), summing to 2.7 min.", "r²SCAN+SOC single point with band energies (74 atoms, 12 k-points, with a search for the band edges over many further k-points): 4.4 min on 16 vCPUs (Intel Xeon).", "Together these used 2.2 vCPU-hours."]}}